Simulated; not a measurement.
{"material": "Au(001) on Ti-ended TiB₂(0001) (aluminium diboride structure)", "family": "metal films on borides", "design": {"metal": "Au(001)", "substrate": "TiB2(0001):Ti"}, "interface": "Au(001) on Ti-ended TiB₂(0001) (aluminium diboride structure)", "metal_structure": "fcc", "model": "A clean film on a clean face, at 0 K. It is strained to a common cell with at least six of its atoms to a layer, and never to a smaller one or a multiple of that, even where the two lattices match, so it usually meets the face at many different sites. The work of adhesion is the work to part them, or twice the metal's surface energy if that is less. The contact angle follows from it by the Young–Dupré equation.", "method": "r²SCAN+rVV10 with PAW at 450 eV, in the DFT code. The learned potential PET-MAD searched for the face's reconstruction and the film's placing, and DFT relaxed the lowest that it found, with the ceramic's lower half held and the film's outer layers rigid. There is no dipole correction. Each material's crystal and surface energy, and an insulator's band edges, were calculated once beforehand, and aren't among this design's timed runs.", "check_against_measurements": {"summary": "The work of adhesion was compared with published wetting, mostly read at second hand (Samsonov 1973, Passerone 2006 and 2007, and others). Nearly all is of liquid drops, whose works were divided by 0.78, the median ratio of the liquids' measured tensions to the calculated surface energies. On 18 pairs, changes were 1.21 J/m² off, against 1.36 for predicting none. All 18 were calculated to wet fully, though 13 were measured at over 90°, perhaps on oxidised faces. Each value is then twice the metal's surface energy, whatever the substrate. With one disputed pair, Cu on TiB₂, the method is no better than predicting no change. The height is unchecked. Those pairs are all on TiB₂, ZrB₂ and HfB₂, so the other borides are unchecked, as are films of Sb, Bi and compounds.", "properties": {"work of adhesion": {"bar": "missed, with an error in a change of 1.21 J/m² where at most 0.45 was allowed, and 55% of signs right where 80% were needed", "least_change_taken_as_resolved": "1.3 J/m²"}}}, "caution": "Some of these results are doubtful; see the notes after them.", "work_of_adhesion_J_per_m2": 2.79, "work_to_part_J_per_m2": 4.32, "work_to_part_before_sides_relax_J_per_m2": 4.61, "work_to_part_by_PET_MAD_J_per_m2": 3.94, "given_back_as_sides_relax_J_per_m2": {"film": 0.26, "ceramic": 0.03}, "contact_angle_degrees": 0, "metal_surface_energy_J_per_m2": 1.39, "ceramic_surface_energy_mean_of_both_faces_J_per_m2": 4.68, "first_layer_above_highest_ceramic_atom_angstrom": 2.12, "first_layer_to_nearest_ceramic_atom": {"Au–Ti": {"least_angstrom": 2.56, "mean_angstrom": 2.64, "film_atoms": 11, "film_atoms_near_the_least": 11, "near_means_within_angstrom": 0.35}, "Au–B": {"least_angstrom": 3.63, "mean_angstrom": 3.75, "film_atoms": 11, "film_atoms_near_the_least": 11, "near_means_within_angstrom": 0.35}}, "in_the_top_angstrom_of_a_cell_of_the_bare_face": "1 Ti", "area_angstrom2": 94.9, "film_principal_strains": [0.0425, -0.0151], "angle_as_laid_between_film_shortest_in_plane_bond_and_face_shortest_repeat_degrees": 13.9, "k_mesh": [3, 3, 1], "structure_relaxed_by_PET_MAD": {"cell_angstrom": [[-4.534, 7.853, 0.0], [-7.556, -7.853, 0.0], [0.0, 0.0, 27.495]], "elements": ["Ti", "Ti", "Ti", "Ti", "Ti", "Ti", "Ti", "Ti", "Ti", "Ti", "Ti", "Ti", "B", "B", "B", "B", "B", "B", "B", "B", "B", "B", "B", "B", "B", "B", "B", "B", "B", "B", "B", "B", "B", "B", "B", "B", "Ti", "Ti", "Ti", "Ti", "Ti", "Ti", "Ti", "Ti", "Ti", "Ti", "Ti", "Ti", "B", "B", "B", "B", "B", "B", "B", "B", "B", "B", "B", "B", "B", "B", "B", "B", "B", "B", "B", "B", "B", "B", "B", "B", "Ti", "Ti", "Ti", "Ti", "Ti", "Ti", "Ti", "Ti", "Ti", "Ti", "Ti", "Ti", "B", "B", "B", "B", "B", "B", "B", "B", "B", "B", "B", "B", "B", "B", "B", "B", "B", "B", "B", "B", "B", "B", "B", "B", "Au", "Au", "Au", "Au", "Au", "Au", "Au", "Au", "Au", "Au", "Au", "Au", "Au", "Au", "Au", "Au", "Au", "Au", "Au", "Au", "Au", "Au", "Au", "Au", "Au", "Au", "Au", "Au", "Au", "Au", "Au", "Au", "Au", "Au", "Au", "Au", "Au", "Au", "Au", "Au", "Au", "Au", "Au", "Au"], "positions_angstrom": [[-9.065, -0.009, 13.388], [-7.527, 2.572, 13.473], [-6.076, 5.254, 13.482], [-7.587, -2.652, 13.376], [-6.066, -0.055, 13.483], [-4.497, 2.616, 13.452], [-10.622, -2.58, 13.478], [-6.0, -5.22, 13.374], [-4.577, -2.659, 13.439], [-3.018, 0.003, 13.507], [-9.022, -5.182, 13.414], [-12.066, 0.065, 13.461], [-9.085, -1.745, 11.861], [-7.542, 0.863, 11.867], [-6.04, 3.488, 11.904], [-7.554, -4.361, 11.837], [-6.049, -1.752, 11.862], [-4.527, 0.863, 11.903], [-3.028, 3.501, 11.892], [-10.573, 0.878, 11.857], [-4.517, -4.368, 11.851], [-3.028, -1.744, 11.902], [-1.51, 0.881, 11.895], [-4.549, 6.122, 11.902], [-7.559, -0.882, 11.864], [-6.033, 1.732, 11.9], [-4.542, 4.372, 11.891], [-6.042, -3.493, 11.844], [-4.535, -0.878, 11.902], [-3.017, 1.747, 11.892], [-9.083, -3.483, 11.845], [-9.048, 1.742, 11.858], [-7.552, 4.357, 11.9], [-1.518, -0.861, 11.9], [-7.55, -6.1, 11.851], [-10.592, -0.866, 11.864], [-9.066, -0.0, 10.261], [-7.543, 2.618, 10.268], [-6.048, 5.238, 10.279], [-7.559, -2.615, 10.255], [-6.038, 0.0, 10.268], [-4.534, 2.618, 10.278], [-3.035, 5.238, 10.264], [-6.038, -5.235, 10.253], [-4.526, -2.614, 10.266], [-3.023, 0.0, 10.276], [-1.518, 2.618, 10.261], [-0.006, 0.0, 10.266], [-9.068, -1.745, 8.652], [-7.556, 0.872, 8.652], [-6.045, 3.49, 8.652], [-7.556, -4.363, 8.652], [-6.045, -1.745, 8.652], [-4.534, 0.872, 8.652], [-3.022, 3.49, 8.652], [-10.579, 0.872, 8.652], [-4.534, -4.363, 8.652], [-3.022, -1.745, 8.652], [-1.511, 0.872, 8.652], [-4.534, 6.108, 8.652], [-7.556, -0.872, 8.652], [-6.045, 1.745, 8.652], [-4.534, 4.363, 8.652], [-6.045, -3.49, 8.652], [-4.534, -0.872, 8.652], [-3.022, 1.745, 8.652], [-9.068, -3.49, 8.652], [-9.068, 1.745, 8.652], [-7.556, 4.363, 8.652], [-1.511, -0.872, 8.652], [-7.556, -6.108, 8.652], [-10.579, -0.872, 8.652], [-9.068, -0.0, 6.996], [-7.556, 2.618, 6.996], [-6.045, 5.235, 6.996], [-7.556, -2.618, 6.996], [-6.045, 0.0, 6.996], [-4.534, 2.618, 6.996], [-3.022, 5.235, 6.996], [-6.045, -5.235, 6.996], [-4.534, -2.618, 6.996], [-3.022, 0.0, 6.996], [-1.511, 2.618, 6.996], [0.0, 0.0, 6.996], [-9.068, -1.745, 5.5], [-7.556, 0.872, 5.5], [-6.045, 3.49, 5.5], [-7.556, -4.363, 5.5], [-6.045, -1.745, 5.5], [-4.534, 0.872, 5.5], [-3.022, 3.49, 5.5], [-10.579, 0.872, 5.5], [-4.534, -4.363, 5.5], [-3.022, -1.745, 5.5], [-1.511, 0.872, 5.5], [-4.534, 6.108, 5.5], [-7.556, -0.873, 5.5], [-6.045, 1.745, 5.5], [-4.534, 4.363, 5.5], [-6.045, -3.49, 5.5], [-4.534, -0.873, 5.5], [-3.022, 1.745, 5.5], [-9.068, -3.49, 5.5], [-9.068, 1.745, 5.5], [-7.556, 4.363, 5.5], [-1.511, -0.873, 5.5], [-7.556, -6.108, 5.5], [-10.579, -0.873, 5.5], [-13.195, -0.942, 15.687], [-8.288, 6.304, 15.701], [-9.023, 3.363, 15.533], [-11.796, 2.161, 15.575], [-14.545, 1.701, 15.643], [-17.197, 1.204, 15.673], [-10.996, 5.816, 15.626], [-13.672, 4.581, 15.556], [-12.423, -3.717, 15.624], [-12.332, 8.53, 15.628], [-10.407, -0.548, 15.624], [-11.519, -2.061, 17.851], [-14.417, -2.774, 17.805], [-6.492, 2.321, 17.818], [-9.365, 1.553, 17.813], [-12.169, 0.741, 17.908], [-15.033, 0.098, 17.922], [-9.802, 4.473, 17.919], [-12.614, 3.644, 17.914], [-15.588, 2.988, 17.888], [-10.346, 7.348, 17.904], [-13.166, 6.522, 17.771], [-13.302, -0.95, 19.945], [-8.63, 6.189, 19.945], [-8.081, 3.333, 19.945], [-10.966, 2.619, 19.945], [-13.851, 1.906, 19.945], [-16.736, 1.192, 19.945], [-11.516, 5.475, 19.945], [-14.401, 4.761, 19.945], [-12.752, -3.806, 19.945], [-12.065, 8.331, 19.945], [-10.416, -0.236, 19.945], [-11.584, -2.021, 21.995], [-14.469, -2.735, 21.995], [-6.364, 2.262, 21.995], [-9.249, 1.549, 21.995], [-12.134, 0.835, 21.995], [-15.019, 0.121, 21.995], [-9.798, 4.404, 21.995], [-12.683, 3.69, 21.995], [-15.568, 2.976, 21.995], [-10.348, 7.26, 21.995], [-13.233, 6.546, 21.995]]}, "structure_relaxed_by_DFT": {"cell_angstrom": [[-4.534, 7.853, 0.0], [-7.556, -7.853, 0.0], [0.0, 0.0, 27.495]], "elements": ["Ti", "Ti", "Ti", "Ti", "Ti", "Ti", "Ti", "Ti", "Ti", "Ti", "Ti", "Ti", "B", "B", "B", "B", "B", "B", "B", "B", "B", "B", "B", "B", "B", "B", "B", "B", "B", "B", "B", "B", "B", "B", "B", "B", "Ti", "Ti", "Ti", "Ti", "Ti", "Ti", "Ti", "Ti", "Ti", "Ti", "Ti", "Ti", "B", "B", "B", "B", "B", "B", "B", "B", "B", "B", "B", "B", "B", "B", "B", "B", "B", "B", "B", "B", "B", "B", "B", "B", "Ti", "Ti", "Ti", "Ti", "Ti", "Ti", "Ti", "Ti", "Ti", "Ti", "Ti", "Ti", "B", "B", "B", "B", "B", "B", "B", "B", "B", "B", "B", "B", "B", "B", "B", "B", "B", "B", "B", "B", "B", "B", "B", "B", "Au", "Au", "Au", "Au", "Au", "Au", "Au", "Au", "Au", "Au", "Au", "Au", "Au", "Au", "Au", "Au", "Au", "Au", "Au", "Au", "Au", "Au", "Au", "Au", "Au", "Au", "Au", "Au", "Au", "Au", "Au", "Au", "Au", "Au", "Au", "Au", "Au", "Au", "Au", "Au", "Au", "Au", "Au", "Au"], "positions_angstrom": [[-9.068, -0.006, 13.389], [-7.534, 2.578, 13.45], [-6.066, 5.252, 13.454], [-7.594, -2.645, 13.37], [-6.057, -0.049, 13.449], [-4.502, 2.618, 13.432], [-10.624, -2.586, 13.453], [-6.005, -5.215, 13.358], [-4.577, -2.65, 13.412], [-3.025, 0.002, 13.471], [-9.021, -5.19, 13.399], [-12.076, 0.055, 13.438], [-9.087, -1.744, 11.871], [-7.542, 0.865, 11.875], [-6.04, 3.488, 11.906], [-7.558, -4.36, 11.846], [-6.049, -1.75, 11.868], [-4.527, 0.866, 11.902], [-3.029, 3.5, 11.894], [-10.576, 0.877, 11.866], [-4.516, -4.367, 11.855], [-3.027, -1.744, 11.904], [-1.512, 0.88, 11.898], [-4.55, 6.119, 11.903], [-7.558, -0.878, 11.872], [-6.032, 1.736, 11.903], [-4.543, 4.37, 11.894], [-6.041, -3.491, 11.851], [-4.535, -0.876, 11.9], [-3.019, 1.747, 11.894], [-9.084, -3.483, 11.853], [-9.047, 1.742, 11.866], [-7.551, 4.358, 11.902], [-1.521, -0.863, 11.901], [-7.552, -6.101, 11.857], [-10.592, -0.866, 11.873], [-9.067, -0.002, 10.264], [-7.542, 2.617, 10.272], [-6.049, 5.238, 10.282], [-7.561, -2.615, 10.258], [-6.038, -0.002, 10.272], [-4.533, 2.617, 10.279], [-3.036, 5.239, 10.269], [-6.038, -5.236, 10.256], [-4.527, -2.615, 10.269], [-3.024, -0.0, 10.278], [-1.517, 2.618, 10.265], [-0.007, 0.002, 10.27], [-9.068, -1.745, 8.652], [-7.556, 0.872, 8.652], [-6.045, 3.49, 8.652], [-7.556, -4.363, 8.652], [-6.045, -1.745, 8.652], [-4.534, 0.872, 8.652], [-3.022, 3.49, 8.652], [-10.579, 0.872, 8.652], [-4.534, -4.363, 8.652], [-3.022, -1.745, 8.652], [-1.511, 0.872, 8.652], [-4.534, 6.108, 8.652], [-7.556, -0.872, 8.652], [-6.045, 1.745, 8.652], [-4.534, 4.363, 8.652], [-6.045, -3.49, 8.652], [-4.534, -0.872, 8.652], [-3.022, 1.745, 8.652], [-9.068, -3.49, 8.652], [-9.068, 1.745, 8.652], [-7.556, 4.363, 8.652], [-1.511, -0.872, 8.652], [-7.556, -6.108, 8.652], [-10.579, -0.872, 8.652], [-9.068, 0.0, 6.996], [-7.556, 2.618, 6.996], [-6.045, 5.235, 6.996], [-7.556, -2.618, 6.996], [-6.045, 0.0, 6.996], [-4.534, 2.618, 6.996], [-3.022, 5.235, 6.996], [-6.045, -5.235, 6.996], [-4.534, -2.618, 6.996], [-3.022, 0.0, 6.996], [-1.511, 2.618, 6.996], [0.0, 0.0, 6.996], [-9.068, -1.745, 5.5], [-7.556, 0.872, 5.5], [-6.045, 3.49, 5.5], [-7.556, -4.363, 5.5], [-6.045, -1.745, 5.5], [-4.534, 0.872, 5.5], [-3.022, 3.49, 5.5], [-10.579, 0.872, 5.5], [-4.534, -4.363, 5.5], [-3.022, -1.745, 5.5], [-1.511, 0.872, 5.5], [-4.534, 6.108, 5.5], [-7.556, -0.873, 5.5], [-6.045, 1.745, 5.5], [-4.534, 4.363, 5.5], [-6.045, -3.49, 5.5], [-4.534, -0.873, 5.5], [-3.022, 1.745, 5.5], [-9.068, -3.49, 5.5], [-9.068, 1.745, 5.5], [-7.556, 4.363, 5.5], [-1.511, -0.873, 5.5], [-7.556, -6.108, 5.5], [-10.579, -0.873, 5.5], [-13.218, -0.976, 15.651], [-8.328, 6.321, 15.664], [-9.025, 3.36, 15.482], [-11.766, 2.139, 15.551], [-14.491, 1.658, 15.623], [-17.146, 1.174, 15.632], [-11.035, 5.831, 15.618], [-13.688, 4.55, 15.509], [-12.534, -3.761, 15.609], [-12.308, 8.52, 15.599], [-10.429, -0.569, 15.591], [-11.546, -2.079, 17.769], [-14.458, -2.796, 17.727], [-6.476, 2.31, 17.738], [-9.386, 1.546, 17.722], [-12.191, 0.711, 17.836], [-15.045, 0.085, 17.86], [-9.813, 4.468, 17.839], [-12.624, 3.632, 17.844], [-15.574, 2.992, 17.799], [-10.337, 7.348, 17.842], [-13.173, 6.515, 17.685], [-13.303, -0.951, 19.795], [-8.632, 6.188, 19.795], [-8.083, 3.332, 19.795], [-10.968, 2.618, 19.795], [-13.853, 1.904, 19.795], [-16.738, 1.19, 19.795], [-11.517, 5.474, 19.795], [-14.402, 4.76, 19.795], [-12.754, -3.807, 19.795], [-12.067, 8.329, 19.795], [-10.418, -0.238, 19.795], [-11.586, -2.022, 21.845], [-14.471, -2.736, 21.845], [-6.365, 2.261, 21.845], [-9.25, 1.547, 21.845], [-12.136, 0.833, 21.845], [-15.021, 0.119, 21.845], [-9.8, 4.403, 21.845], [-12.685, 3.689, 21.845], [-15.57, 2.975, 21.845], [-10.35, 7.258, 21.845], [-13.235, 6.544, 21.845]]}, "work_of_adhesion_is_capped": "The calculated work to part is larger than the metal's own work of cohesion, so the work of adhesion is the latter. The work to part is the interface's, and a margin of under about 0.1 J/m² doesn't settle which would break first.", "notes_on_the_results": {"warnings": ["The first layer's atoms have moved sideways against one another by 0.6 Å in rms, so that layer has turned or rearranged under the rest of the film, and the results are for that structure. In PET-MAD this placing takes 3.94 J/m² to part, against a median of 3.94 for all 16."]}, "run_times": ["search of a film's placings with PET-MAD (152 atoms): 138 s on 16 vCPUs (AMD EPYC).", "r²SCAN+rVV10 relaxation of a slab, 5 runs (44 to 152 atoms): 36 to 632 s each on 16 vCPUs (AMD EPYC, Intel Xeon)."]}